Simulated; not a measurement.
{"formula": "Ag5Ga2Sn", "space_group": "Immm", "property": "Mössbauer parameters", "of": {"nucleus": "119Sn"}, "method": {"name": "r²SCAN", "program": "dft", "known_error": "In our tests its isomer shifts missed 27 measured ones by 0.12 mm/s on average, and its splittings were typically a quarter off, and too large for tin(II)."}, "notes": ["The parameters are for atoms at rest. Velocities are for the γ ray of 23.87 keV. The splitting has the sign of eQVzz, for the excited level's tabulated quadrupole moment Q of −132 mb (Stone, IAEA, INDC(NDS)-0833, 2021).", "The isomer shift is against CaSnO₃ or SnO₂, from the density at the nucleus by a straight line that is fitted to the measured shifts of 27 sites. How well it ranks similar crystals hasn't been tested.", "Spin–orbit coupling is left out, which can move the gradients at and beside Sn. In our tests it moved some heavy elements' by next to nothing, and Bi's in Bi₂Se₃ by over half.", "The remaining notes are on the crystal's structure and ground state.", "r²SCAN puts grey tin, the reference for Sn, about 0.1 eV per atom too far below white tin, the metal (against the real difference in Mehl et al., arXiv:2010.07168). So a metal's formation energy can be about 0.1 eV too high for each Sn atom, as our fit to measured intermetallics also finds, with a wide scatter. That changes its energy above the hull only where elemental Sn is a competing phase."], "values": {"sites": {"Sn": {"isomer_shift_mm_per_s": 2.81, "quadrupole_splitting_mm_per_s": -0.1, "Vzz_1e21_V_per_m2": 1.1, "asymmetry": 0.6, "Vzz_axis": "along a (towards a neighbouring Sn)"}}}, "structure": {"cell": {"a": 3.049, "b": 8.872, "c": 10.833}, "sites": [["Ag", "2a", 0, 0, 0], ["Ag", "8l", 0, 0.271, 0.3651], ["Ga", "4i", 0, 0, 0.2469], ["Sn", "2d", 0.5, 0, 0.5]], "relaxed_in": "r²SCAN", "starting_structure": "a calculated one from the Alexandria database"}, "ground_state": {"method": "r²SCAN", "program": "dft", "energy_above_hull_meV_per_atom": 82, "magnetic_order": "none"}, "notes_on_the_results": {"notes": ["At Sn, a coarser mesh of k-points changes the quadrupole splitting by 0.02 mm/s.", "By Löwdin's projections, Sn's valence shell holds 1.62 s and 2.60 p electrons, of which the p orbital along the axis of Vzz holds 0.78 electrons, and the two across it 0.91 each on average. These counts move charge from anions to cations, so they compare only between sites with like neighbours, and to about 0.03 electron. In our tests an imbalance of under 0.2 electron followed the gradient poorly. In a few test crystals an s electron was worth about +3.6 mm/s of shift, and a p electron −0.4."]}, "run_times": {"this_property": ["r²SCAN single point with electric field gradients, 2 runs (8 atoms): 14 s (1,500 k-points) and 29 s (3,000 k-points) on 16 vCPUs (AMD EPYC).", "r²SCAN single point (8 atoms, 576 k-points): 60 s on 4 vCPUs (Intel Xeon).", "Together these used 15 vCPU-minutes."]}}